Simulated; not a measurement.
{"title": "Co dissolved in Ni₂Al₃", "series": ["Co in intermetallic compounds, on a host atom's site", "Guests in Ni₂Al₃, on the Al site", "Guests in Ni₂Al₃, on the Ni site"], "method": "Plane-wave PAW DFT in our DFT code, in a neutral periodic cell of the ideal crystal, of fixed size, at 0 K, with no zero-point energy or spin–orbit coupling. The learned potential PET-MAD-S 1.6 proposed starting structures, and gives none of the values. r²SCAN relaxed them with quicker settings: a 2×2×2 k-mesh, a smearing of 0.2 eV, coarser grids, larger cores for a host's late metals, and plane waves that fade out around 390 eV. r²SCAN's energies are single points at those structures, on a 6×6×6 mesh (interpolated from a coarser one) with that cutoff at 510 eV and a search for lower electronic and magnetic states, and are extrapolated from a smearing of 0.1 eV to none. PBEsol, RPBE and optB86b-vdW gave single points on the coarse mesh, with spin only where r²SCAN has moments and with those structures stretched to each one's own lattice, and take r²SCAN's correction for the mesh.", "definitions": "A solution energy is that of putting one guest atom in the crystal, and is positive where that costs energy. The guest comes from hexagonal close-packed Co, whose atoms' moments, in μB, are 1.8 in r²SCAN, 1.6 in PBEsol, 1.6 in RPBE and 1.6 in optB86b-vdW. A removed host atom goes to a reservoir at either of two limits. Each is where the host meets that pure element (face-centred cubic Ni; face-centred cubic Al) or, if that comes first, where the other element's vacancies cost nothing. Each method has its own limits, which are named as in r²SCAN. These are outer bounds, which ignore antisites, the host's other compounds and any that the guest would form. A relaxation volume is by how much the defect would swell the crystal at a fixed shape (which the bulk modulus also assumes), from the cell's pressure. The strain energy is roughly what that swelling would take off the solution energy, and hasn't been taken off. A route's highest saddle includes the making of any vacancy, and so is its activation energy in equilibrium, along its easiest direction. Routes and sites that aren't listed aren't compared, and may be lower.", "known_errors": "These solution energies haven't been checked against measurements. In compounds, activation energies were on average 51% off the measured ones, and 9 of 10 were too high. That misses our mark for the values. In tests, a final mesh 1.6 times as dense moved 9 solution energies by 0.03 eV on average (0.9% of their size, and 0.06 eV at most). Cells of twice the size moved 15 solution energies by 0.05 eV on average (1.4% of their size, and 0.19 eV at most). VASP in our DFT code's place moved 9 solution energies by 0.01 eV on average (0.3% of their size, and 0.03 eV at most).", "doubts": ["Some of these results are doubtful; see the notes after them."], "host": {"name": "Ni₂Al₃", "structure": "Ni₂Al₃ type", "space_group": "P-3m1 (164)", "r²SCAN lattice constants, Å": [4.005, 4.005, 4.869], "r²SCAN bulk modulus, GPa": 145, "supercell": "90 sites, at least 11.96 Å from their images", "formation energy, eV per atom": {"r²SCAN": -0.64, "PBEsol": -0.62, "RPBE": -0.6, "optB86b-vdW": -0.62}, "r²SCAN mean Bader charges, e": {"Ni": -2.75, "Al": 1.83}, "r²SCAN chemical potentials, in eV from the pure elements'": {"Ni-rich": {"Ni": 0.0, "Al": -1.06}, "Al-rich": {"Ni": -1.6, "Al": 0.0}}}, "sites": {"on the Ni site": {"solution energy, eV": {"against pure Ni": {"r²SCAN": 0.58, "PBEsol": 0.34, "RPBE": 0.36, "optB86b-vdW": 0.33}, "Ni-rich": {"r²SCAN": 0.58, "PBEsol": 0.34, "RPBE": 0.36, "optB86b-vdW": 0.33}, "Al-rich": {"r²SCAN": -1.02, "PBEsol": -1.21, "RPBE": -1.12, "optB86b-vdW": -1.22}}, "agreement": "r²SCAN, PBEsol, RPBE and optB86b-vdW put its value against pure Ni from 0.33 to 0.58 eV, a spread of 43% of r²SCAN's value.", "in r²SCAN": {"guest's nearest atoms' distances, Å": {"Al": [2.39, 2.39, 2.39, 2.41, 2.42, 2.49, 2.49, 2.49], "Ni": [2.72, 2.72, 2.72]}, "guest's Bader charge, e": -3.29, "guest's Bader volume, Å³": 25.3, "guest's moment, μB": 0.0, "relaxation volume, Å³": -0.4, "those distances in the perfect crystal, Å": {"Al": [2.42, 2.42, 2.42, 2.42, 2.44, 2.52, 2.52, 2.52], "Ni": [2.72, 2.72, 2.72]}, "guest's distance from the site, Å": 0.0, "largest move of a host atom, Å": 0.04, "strain energy of the fixed cell, eV": 0.0, "atoms around the guest (x y z from it, Å)": "Al -1.99 1.15 -0.68; Al 1.99 1.15 -0.68; Al 0.00 -2.30 -0.68; Al 0.00 0.00 -2.41; Al 0.00 0.00 2.42; Al 0.00 2.28 1.00; Al 1.97 -1.14 1.00; Al -1.97 -1.14 1.00; Ni -2.01 -1.16 -1.43; Ni 2.01 -1.16 -1.43; Ni 0.00 2.32 -1.43"}}, "on the Al site": {"solution energy, eV": {"against pure Al": {"r²SCAN": 1.77, "PBEsol": 2.17, "RPBE": 1.9, "optB86b-vdW": 2.1}, "Ni-rich": {"r²SCAN": 0.71, "PBEsol": 1.14, "RPBE": 0.9, "optB86b-vdW": 1.07}, "Al-rich": {"r²SCAN": 1.77, "PBEsol": 2.17, "RPBE": 1.9, "optB86b-vdW": 2.1}}, "agreement": "r²SCAN, PBEsol, RPBE and optB86b-vdW put its value against pure Al from 1.77 to 2.17 eV, a spread of 23% of r²SCAN's value.", "in r²SCAN": {"guest's nearest atoms' distances, Å": {"Ni": [2.41, 2.41, 2.41, 2.41, 2.41, 2.41], "Al": [2.85, 2.85, 2.85, 2.85, 2.85, 2.85]}, "guest's Bader charge, e": 0.15, "guest's Bader volume, Å³": 12.7, "guest's moment, μB": 1.99, "relaxation volume, Å³": -1.2, "those distances in the perfect crystal, Å": {"Ni": [2.42, 2.42, 2.42, 2.42, 2.42, 2.42], "Al": [2.88, 2.88, 2.88, 2.88, 2.88, 2.88]}, "guest's distance from the site, Å": 0.0, "largest move of a host atom, Å": 0.03, "strain energy of the fixed cell, eV": 0.0, "atoms around the guest (x y z from it, Å)": "Ni 1.99 -1.15 0.71; Ni 0.00 -2.30 -0.72; Ni 0.00 2.30 0.71; Ni 1.99 1.15 -0.72; Ni -2.00 -1.15 0.71; Ni -2.00 1.15 -0.72; Al 1.98 1.14 1.71; Al 0.00 -2.28 1.71; Al -1.98 1.14 1.71; Al 1.98 -1.14 -1.71; Al -1.98 -1.14 -1.71; Al 0.00 2.28 -1.71", "each Wyckoff site's energy over the lowest, with the quicker settings, eV": [["1a", 0.0], ["2d", 0.07]]}}}, "compared": {"Ni-rich": {"lowest of these sites": {"r²SCAN": "Ni site", "PBEsol": "Ni site", "RPBE": "Ni site", "optB86b-vdW": "Ni site"}, "each route's highest saddle over the guest on its lowest site, eV": {"by Ni vacancies": {"r²SCAN": 4.73, "PBEsol": 4.8, "RPBE": 4.45, "optB86b-vdW": 4.64}, "by Al vacancies": {"r²SCAN": 3.3, "PBEsol": 3.59, "RPBE": 3.04, "optB86b-vdW": 3.34}}, "lowest of these routes": {"r²SCAN": "by Al vacancies", "PBEsol": "by Al vacancies", "RPBE": "by Al vacancies", "optB86b-vdW": "by Al vacancies"}}, "Al-rich": {"lowest of these sites": {"r²SCAN": "Ni site", "PBEsol": "Ni site", "RPBE": "Ni site", "optB86b-vdW": "Ni site"}, "each route's highest saddle over the guest on its lowest site, eV": {"by Ni vacancies": {"r²SCAN": 3.13, "PBEsol": 3.25, "RPBE": 2.96, "optB86b-vdW": 3.09}, "by Al vacancies": {"r²SCAN": 7.03, "PBEsol": 7.22, "RPBE": 6.51, "optB86b-vdW": 6.94}}, "lowest of these routes": {"r²SCAN": "by Ni vacancies", "PBEsol": "by Ni vacancies", "RPBE": "by Ni vacancies", "optB86b-vdW": "by Ni vacancies"}}}, "notes_on_the_results": {"doubts": ["The route by Al vacancies has doubts, which its own record lists."]}, "run_times": ["r²SCAN relaxation of the perfect supercell, in our DFT code (90 atoms): 26 s on 16 vCPUs (AMD EPYC).", "r²SCAN single points at the full cutoff, on the fine mesh with a search for lower electronic states, and on the coarse mesh, in our DFT code, 3 runs (90 atoms): 25 to 29 s each on one H100.", "single points in PBEsol, RPBE, optB86b-vdW, in our DFT code, 3 runs (90 atoms): 9 to 22 s each on one H100.", "relaxations of a reference crystal or molecule in each functional, in our DFT code, 8 runs (1 to 5 atoms): 6 to 34 s each on 8 vCPUs (AMD EPYC, Intel Xeon).", "a search for single sites' forms with the learned potential PET-MAD-S 1.6, which only proposes structures, 2 runs (90 atoms): 49 to 60 s each on 4 vCPUs (Intel Xeon).", "r²SCAN relaxations of one site, in our DFT code, 2 runs (90 atoms): 71 to 207 s each on 8 vCPUs (AMD EPYC 9755)."]}